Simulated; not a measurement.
{"formula": "BaPrSn2S6", "space_group": "Pmc2_1", "property": "relaxed structure and formation energy", "method": {"name": "r²SCAN", "program": "our DFT code", "known_error": "On compounds of trivalent lanthanides with 4f in the core in our tests, it missed measured volumes by 1.5% and five formation enthalpies by 0.1 eV per atom on average. Its competing phases and elements may have used any of our builds. Put on one zero, their energies agreed within 0.13 meV per atom in nine of ten, but about one magnetic run in fifty ended in another state."}, "notes": ["The values with spin–orbit coupling rest on a further run, with no atom moved. All the others leave it out.", "The hull is built from a list of measured and predicted phases of these elements, in the same method. Most of those were relaxed by a learned potential and then loosely by DFT, which in a few left the potential's cell as it was.", "A label such as Ba1 counts that element's sites, in the structure's order.", "Our list of phases has no other structure of this formula, so none was compared.", "Pr is calculated as trivalent, with its 4f electrons held in the core, so their moment and levels are left out. Its PAW file is pslibrary's, regenerated with an added f projector that was set by agreement with VASP.", "Holding 4f in the core leaves false steps in formation energy from one lanthanide to the next. The energy above the hull mostly cancels these steps. A frozen 4f shell overstates the lanthanides' contraction. In our r²SCAN tests against measured cells, insulators' volumes were typically 2% too large with Pr or Nd and 1 to 2% too small with Dy to Tm, against 0.5% too large with Y, La or Lu.", "Its values with spin–orbit coupling are our DFT code's without it, plus the changes that VASP finds in r²SCAN, since our DFT code can't add it with our PAW files that hold 4f electrons in the core."], "caution": "Some of these results are doubtful; see the notes after them.", "structure": {"cell": {"a": 4.037, "b": 20.239, "c": 12.05}, "sites": [["Ba", "2a", 0, 0.0796, 0], ["Ba", "2a", 0, 0.3639, 0.4368], ["Pr", "2a", 0, 0.1214, 0.365], ["Pr", "2a", 0, 0.4199, 0.0584], ["Sn", "2a", 0, 0.2514, 0.7757], ["Sn", "2b", 0.5, 0.0899, 0.6755], ["Sn", "2b", 0.5, 0.25, 0.1855], ["Sn", "2b", 0.5, 0.4231, 0.7349], ["S", "2a", 0, 0.015, 0.7403], ["S", "2a", 0, 0.1649, 0.6038], ["S", "2a", 0, 0.2584, 0.0655], ["S", "2a", 0, 0.4911, 0.7813], ["S", "2b", 0.5, 0.0423, 0.4796], ["S", "2b", 0.5, 0.1233, 0.1863], ["S", "2b", 0.5, 0.1592, 0.8472], ["S", "2b", 0.5, 0.2321, 0.3867], ["S", "2b", 0.5, 0.3176, 0.6357], ["S", "2b", 0.5, 0.3629, 0.915], ["S", "2b", 0.5, 0.3727, 0.2216], ["S", "2b", 0.5, 0.475, 0.5392]], "relaxed_in": "r²SCAN", "before_relaxation": {"source": "a measured one from the Crystallography Open Database", "space_group": "Pmc2_1", "cell": {"a": 4.048, "b": 19.891, "c": 11.93}, "sites": [["Ba", "2a", 0, 0.0788, 0], ["Ba", "2a", 0, 0.3603, 0.431], ["Pr", "2a", 0, 0.1198, 0.3648], ["Pr", "2a", 0, 0.4176, 0.0535], ["Sn", "2a", 0, 0.26, 0.794], ["Sn", "2b", 0.5, 0.0915, 0.6742], ["Sn", "2b", 0.5, 0.2481, 0.1809], ["Sn", "2b", 0.5, 0.4267, 0.7244], ["S", "2a", 0, 0.0167, 0.7425], ["S", "2a", 0, 0.169, 0.6029], ["S", "2a", 0, 0.2576, 0.0613], ["S", "2a", 0, 0.4905, 0.7801], ["S", "2b", 0.5, 0.0411, 0.4748], ["S", "2b", 0.5, 0.1207, 0.1844], ["S", "2b", 0.5, 0.1638, 0.853], ["S", "2b", 0.5, 0.2322, 0.3827], ["S", "2b", 0.5, 0.3177, 0.6361], ["S", "2b", 0.5, 0.3575, 0.9069], ["S", "2b", 0.5, 0.3735, 0.2161], ["S", "2b", 0.5, 0.4773, 0.5293]]}}, "values": {"formation_energy_eV_per_atom": -1.397, "energy_above_hull_meV_per_atom": 0, "band_gap_eV": 0.56, "gap_is_direct": true, "least_direct_gap_eV": 0.56, "density_g_per_cm3": 4.78, "volume_Å3_per_atom": 24.62, "magnetic_order_without_4f_moments": "none", "formation_energy_with_spin_orbit_eV_per_atom": -1.392, "band_gap_with_spin_orbit_eV": 0.56, "least_direct_gap_with_spin_orbit_eV": 0.56, "dimensions_of_bonding": 3, "is_polar": true, "nearest_neighbours_Å": {"Sn–S": 2.45, "Pr–S": 2.9, "Ba–S": 3.15}, "neighbours": {"Ba1": "9 S at 3.15 to 3.70 Å", "Ba2": "9 S at 3.27 to 3.48 Å", "Pr1": "8 S at 2.92 to 3.14 Å", "Pr2": "9 S at 2.90 to 3.64 Å", "Sn1": "5 S (1 at 2.71, 2 at 2.88 and 2 at 2.95 Å) [3 more S at 3.46 to 3.49 Å]", "Sn2": "6 S at 2.50 to 2.67 Å [SnS₆ octahedron, angles 81 to 100°]", "Sn3 and Sn4": "5 S at 2.45 to 2.58 Å [SnS₅ trigonal bipyramid]", "S1": "2 Sn at 2.64 Å (100° apart), 1 Pr at 3.14 Å and 2 Ba at 3.39 and 3.47 Å", "S2": "3 Sn (2 at 2.67 and 1 at 2.71 Å) and 1 Pr at 3.01 Å", "S3": "2 Sn at 2.49 Å (108° apart), 1 Pr at 3.27 Å and 1 Ba at 3.70 Å", "S4": "2 Sn at 2.51 Å (107° apart), 2 Pr at 3.23 and 3.64 Å and 1 Ba at 3.48 Å", "S5, S6, S8, S11 and S12": "1 Sn at 2.45 to 2.58 Å, 2 Pr at 2.92 to 3.03 Å and 2 Ba at 3.15 to 3.40 Å", "S7": "3 Sn (1 at 2.50 and 2 at 2.88 Å) and 2 Ba at 3.17 Å", "S9": "3 Sn (1 at 2.45 and 2 at 2.95 Å) and 2 Ba at 3.27 Å", "S10": "1 Sn at 2.49 Å and 2 Pr at 2.90 Å"}, "shortest_distances_of_other_pairs_Å": {"Pr–Sn": 3.94}, "lowest_mixture_of_other_formulas": [{"formula": "Pr2SnS5", "space_group": "Pbam", "share_of_atoms": 0.4, "formation_energy_eV_per_atom": -1.689, "structure_is_from": "the Materials Project"}, {"formula": "Ba6Sn7S20", "space_group": "C2/c", "share_of_atoms": 0.367, "formation_energy_eV_per_atom": -1.257, "structure_is_from": "the Materials Project"}, {"formula": "Ba3Sn2S7", "space_group": "P2_1/c", "share_of_atoms": 0.133, "formation_energy_eV_per_atom": -1.539, "structure_is_from": "the Materials Project"}, {"formula": "SnS", "space_group": "Pnma", "share_of_atoms": 0.1, "formation_energy_eV_per_atom": -0.488, "structure_is_from": "the Materials Project"}], "energy_above_that_mixture_meV_per_atom": -7}, "measured": ["Measured at an unlisted temperature: a = 4.048 Å, b = 19.891 Å and c = 11.930 Å (Feng et al., Inorganic Chemistry, 2014; COD 4337238). The relaxed volume is 2.5% larger. In the measured cell, the relaxed fractional coordinates put every atom within 0.30 Å of its measured place.", "Measured: density 4.896 g/cm³ (orthorhombic, single crystal, calculated from X-ray cell).", "Measured: volume 24.01 Å³/atom (293 K, diffraction)."], "notes_on_the_results": {"notes": ["DFT reaches this structure both by itself and after a learned potential has taken the relaxation's first steps. No distortion of lower symmetry was looked for, except any that an order of spins or orbitals brings, so the crystal may be unstable against one.", "With a gap as narrow as this crystal's, r²SCAN can put the wrong valley lowest, as it does in Ge.", "Through its 9 S, Ba1 shares faces with 2 Ba and 2 Pr, edges with 7 Sn, and corners with 2 Ba, 5 Pr and 2 Sn. Through its 9 S, Ba2 shares faces with 2 Ba and 2 Pr, edges with 1 Pr and 5 Sn, and corners with 6 Pr and 4 Sn. Through its 8 S, Pr1 shares faces with 2 Ba and 2 Pr, edges with 1 Ba and 4 Sn, and corners with 6 Ba and 3 Sn. Through its 9 S, Pr2 shares faces with 2 Ba and 2 Pr, edges with 6 Sn, and corners with 5 Ba and 2 Pr. Through its 5 to 6 S, each Sn shares edges with 2 to 4 Ba, 0 to 4 Pr and 0 to 4 Sn, and corners with 0 to 4 Ba, 0 to 2 Pr and 0 to 4 Sn (Sn–S–Sn 97 to 108°).", "The formation energy is relative to bcc Ba, double hcp Pr, grey Sn and orthorhombic S₈.", "The relaxed crystal is itself among the listed phases, one from the Materials Project, and the Materials Project or the COD lists a sample in its space group.", "No moments survive from a start with parallel spins.", "The band gap is direct, at Γ.", "In VASP's r²SCAN, the gap with spin–orbit coupling is 0.56 eV, against 0.56 eV without it.", "At its size, the gap in r²SCAN is typically 20 to 40% too narrow, by our tests, and can be under half the real one."]}, "run_times": {"relaxation_and_ground_state": ["The learned potential PET-OMat, first guess at the structure, which DFT may not use (40 atoms): 9 s on 4 vCPUs (AMD EPYC).", "Our DFT code, r²SCAN single point, 5 runs (40 atoms): from 22 s (10 k-points, spin-polarised) to 44 s (64 k-points) on 16 vCPUs (AMD EPYC), summing to 2.7 min.", "Our DFT code, r²SCAN relaxation, 2 runs (40 atoms, 7 steps): 32 s (10 k-points) and 37 s (20 k-points) on 16 vCPUs (AMD EPYC).", "Our DFT code, r²SCAN single point with band energies, 2 runs (40 atoms, 24 k-points): 21 s (bands at 4 k-points) and 66 s (bands at 48 k-points) on 16 vCPUs (AMD EPYC)."]}}